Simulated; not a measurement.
{"formula": "ZrNiZn", "space_group": "P-62m", "property": "plasma frequency and Fermi velocity", "method": {"name": "r²SCAN", "program": "The DFT code and BoltzTraP2 26.3.1", "known_error": "In our tests on 28 metals, its plasma frequencies missed the measured ones by 13% in the median and were mostly too high, most of all in the magnets Fe and FeSn, at 1.7 and 2.6 times the measured."}, "notes": ["BoltzTraP2 interpolated the bands from 140 irreducible k-points. The sums over the Fermi surface are at 300 K, without spin–orbit coupling. The plasma frequency is Drude's, unscreened. All electrons are taken to have one mean free path λ, which isn't calculated. Correlations that make electrons heavier are left out."], "values": {"plasma_frequency_eV": 3.77, "rms_fermi_velocity_1e5_m_per_s": 3.6, "resistivity_times_mean_free_path_1e-16_ohm_m2": 13.1, "lowest_plasma_frequency_eV": 3.22, "highest_plasma_frequency_eV": 4.68, "resistivity_times_mean_free_path_along_best_axis_1e-16_ohm_m2": 8.96, "resistivity_times_mean_free_path_along_worst_axis_1e-16_ohm_m2": 16.9}, "structure": {"cell": {"a": 6.837, "c": 3.423}, "sites": [["Zr", "3f", 0.4064, 0, 0], ["Ni", "1a", 0, 0, 0], ["Ni", "2d", "1/3", "2/3", 0.5], ["Zn", "3g", 0.7439, 0, 0.5]], "relaxed_in": "r²SCAN", "starting_structure": "a calculated one from the Open Quantum Materials Database"}, "ground_state": {"method": "r²SCAN", "program": "dft", "energy_above_hull_meV_per_atom": 0, "magnetic_order": "none"}, "notes_on_the_results": {"notes": ["The plasma frequency is 3.22 eV in the ab plane and 4.68 along c, with a root mean square of 3.77. On their own k-mesh, these sums have 0.64 states per eV and atom at the Fermi level.", "The resistivity times λ is 16.9 × 10⁻¹⁶ Ω m² in the ab plane and 8.96 along c, with a harmonic mean of 13.1."]}, "run_times": {"this_property": ["r²SCAN single point with band energies, 2 runs (9 atoms, 432 k-points): 21 s (bands at 64 k-points) and 33 s (bands at 140 k-points) on 4 vCPUs (AMD EPYC).", "r²SCAN single point with band energies (9 atoms, 432 k-points, bands at 320 k-points): 26 s on 16 vCPUs (AMD EPYC).", "BoltzTraP2, band interpolation and Boltzmann transport, 2 runs (9 atoms, 6 bands): 3 s (64 irreducible k-points) and 4 s (140 irreducible k-points) on 4 vCPUs (AMD EPYC).", "Together these used 11 vCPU-minutes."]}}